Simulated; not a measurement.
{"reaction": "[Ru(H₂O)₆]²⁺ + C₂H₂N₃⁻ ⇌ [Ru(C₂H₂N₃)(H₂O)₅]⁺ + H₂O", "what": "Binding of C₂H₂N₃⁻, to give Ru(II) with 1 × 1,2,4-triazole, at a net charge of +1", "ligand": {"name": "1,2,4-triazole", "as_a_neutral_molecule": "C₂H₃N₃", "SMILES_without_its_movable_protons,_and_with_its_donors_numbered": "c1[n:3]c[n-:1][n:2]1"}, "about": "An equilibrium in water at 25 °C and infinite dilution, of the sort that decides what wet etches, cleans and polishes dissolve and keep in solution. A complex here has one central atom, and is given in its lowest form found, with whatever number of bound waters that has. Ions and ligands are crossed to fill series, so many of these species would really precipitate, polymerise or react further, or form too slowly to be seen, and none of that is considered.", "series": ["Binding of C₂H₂N₃⁻, to give M(II) with 1 × 1,2,4-triazole, at a net charge of +1", "Binding of L, with a charge of −1, to give Ru(II) with 1 × L, at a net charge of +1", "Binding of C₂H₂N₃⁻, to give Ru(II) with n × 1,2,4-triazole, at a net charge of +2 − n"], "method": {"solvent": "There are two models of the water, both inside a continuum. The fuller one gives each solute 12 explicit outer waters, beyond any that are bound to its centre. The other has no outer waters. The continuum has no hydrogen bonds, and hydrates small or highly charged ions too weakly, so without outer waters a reaction that neutralises charge is often too favourable by many powers of ten.", "structures": "The learned potential OrbMol-v2, with a cheap continuum and corrections from DFT, searched the number of bound waters, the donors, the protons' places, the shape and the conformation. The lowest forms were then relaxed in B3LYP-D4 by PySCF, in C-PCM water with SMD's radii, with def2-SVP on H to F, def2-TZVP on heavier atoms (less the main groups' f functions), and diffuse functions on N, chalcogens and halogens. They were ranked by their free energy in ωB97M-V, the main method, less 8 kJ/mol for each bound water, which is our estimate of its gain from outer waters. The lowest was given outer waters, as were any close second and any likely form with one or two more bound waters, which may last only among outer ones. The lowest of those was then taken, by that method and the potential's vibrations, or by DFT's own where those were in doubt. It's used in every method. The model with no outer waters uses the form from which that cluster was begun, which needn't be its own lowest. Except under its clusters, a species is described below as it is with no outer waters.", "outer_waters": "The learned potential searched about 250 arrangements of the outer waters on that form, and B3LYP-D4 relaxed the whole of the likeliest cluster in which the solute keeps its protons and ligands. Its vibrations are from one-sided differences of DFT's forces, less the potential's estimate of their anharmonic error. A solute X has the chemical potential of X(H₂O)₁₂, less that of (H₂O)₁₂ at a twelfth of the liquid's concentration. One minimum so stands for the liquid's many arrangements. Bound waters may come off as it relaxes, which leaves more than 12 outer ones, and those further ones are subtracted at water's own chemical potential. The solute's conformation isn't searched again among the waters, so it may keep an inner hydrogen bond that they would really open. A free ligand, or an ion with only water's ligands, usually has the mean of two or three independent searches. Any CCSD(T) value with outer waters is ωB97M-V's, plus what CCSD(T) changes in the reaction without them, in which each proton is for this counted as H₃O⁺ less H₂O. There is none if a species has another form among the waters.", "free_energies": "All methods share the terms for nuclear motion: a rigid rotor with B3LYP-D4's unscaled harmonic vibrations, from differences of its forces, with Grimme's free-rotor entropy for modes under about 100 cm⁻¹. Small imaginary wavenumbers, which waters' nearly free turns often give, count as real. The terms include the spin's multiplicity and the symmetry number, which for a complex and its clusters is that of its donors on the nearest ideal polyhedron, halved if it's chiral and its ligand isn't. A linear complex has the whole molecule's, if that is larger. Other forms, conformers and orbital degeneracy aren't counted. Solutes are at 1 mol/L, and water is the pure liquid.", "energies": "Final energies are single points by PySCF, in the def2-TZVPD basis with density fitting, in SMD's continuum of water at 25 °C, with SMD18's radii for Br and I and at least 2 Å for each metal. Elements past Kr have def2's scalar-relativistic core potentials, and there is no other relativity, no spin–orbit coupling and no counterpoise correction. The second continuum is C-PCM, with 1.2 times the van der Waals radii (1.32 Å for H, and at least 2.4 Å for metals) and no surface tensions. The values in a vacuum are on the same structures. There most ions with two or more negative charges don't bind their last electrons, which only the basis holds in. CCSD(T) is a composite estimate of its basis limit in a vacuum, with ωB97M-V's solvation energy added: Hartree–Fock in quadruple zeta, MP2's correlation extrapolated from triple and quadruple zeta (both by PySCF), and Psi4's DLPNO-CCSD(T) less its local MP2 in triple zeta, with its normal cut-offs, but for a tight one on pairs and looser ones on triples. The bases are jun-cc-pV(n+d)Z for H, B to F and Al to Cl, cc-pwCVnZ for the d block, and aug-cc-pwCVnZ less its highest diffuse shell for the heavier p block, with core potentials from Cu on. The d block's outer cores and the heavier p block's d shells are correlated, and other cores are frozen. On 14 small reactions of ours, the local approximation was 0.014 eV (0.6% of their mean size) from canonical CCSD(T) on average, and at most 0.04 eV (3%), and bound every complex a little too weakly.", "water": "With outer waters, a water molecule's chemical potential is the step from (H₂O)₁₂ to (H₂O)₁₃, by the means of about 16 searches of each. Without them, it's that of one molecule in the continuum, at 55.34 mol/L.", "properties": "Charges, spins and Wiberg's bond orders are of ωB97M-V's orbitals in SMD, in intrinsic atomic orbitals that are built on the free atoms' Hartree–Fock orbitals. The frontier levels are that calculation's too, where the lowest empty one is often a diffuse state, and the dipole is about the centre of mass.", "tests": "Of 464 species that were searched again with twice the starts, 13 came out over 14 kJ/mol lower with outer waters, which is 2.5 powers of ten in a constant, and 13 as much higher. The largest fall was 25 kJ/mol. Of 925 searches of outer waters on ions that had several, 1 ended over 25 kJ/mol above their middle one, or the lower of two. Such a stray is left out, but wouldn't be noticed in a complex with a ligand, which nearly always has only one. In 189 reactions with no outer waters, ωB97M-V/def2-QZVPPD was 2.9 kJ/mol from the main method on average (4.2% of their free energies' mean size). In 189 reactions with no outer waters, ωB97M-V by Psi4 was 0.9 kJ/mol from the main method on average (1.3% of their free energies' mean size).", "runs": "The runs below include those on rival forms, whose warnings needn't apply to the forms that are used."}, "doubts": ["Some of these results are doubtful; see the notes after them."], "results": [{"model": "with 12 outer waters", "equation": "[Ru(H₂O)₆]²⁺ + C₂H₂N₃⁻ ⇌ [Ru(C₂H₂N₃)(H₂O)₅]⁺ + H₂O", "known_error": "Against 553 binding constants that were measured, or follow from measured constants, ωB97M-V's values with 12 outer waters were 2.5 powers of ten off on average (50% of their mean size), with a mean error of +1.8. The other methods' average misses were: PBE0-D3(BJ) 3.3, r²SCAN-D4 2.9, CCSD(T) 2.5 (on 131). Between like-charged cases that differ only in the ion or the ligand, the 2741 changes were off by 67% of their measured mean size, and 92% of the 1754 of a power of ten or more had the right sign. Within one oxidation state, the 2708 changes were off by 67% of their measured mean size, and 92% of the 1736 of a power of ten or more had the right sign. The check of ωB97M-V, whose marks were 2 powers of ten, 50% and 85%, was missed. For the 270 with a ligand that we class, like this one, as binding by one donor, the mean error was +0.3, with a standard deviation of 1.9. For the 137 with this case's charges, the mean error was +1.3, with a standard deviation of 2.0. Too few have this ion or this ligand to give an error for those.", "scatter": "Independent searches of one solute's outer waters scatter by about 6 kJ/mol, which here is a standard deviation of about 1.3 in the value.", "log₁₀ K of binding": {"ωB97M-V": 12.1, "PBE0-D3(BJ)": 14.3, "r²SCAN-D4": 15.4, "CCSD(T)": 12.8}, "agreement": "The 4 methods agree in sign, and span 3.3, or 27% of ωB97M-V's value. They share the structures and the model of the water, whose errors aren't in that spread."}, {"model": "with no outer waters", "equation": "[Ru(H₂O)₆]²⁺ + C₂H₂N₃⁻ ⇌ [Ru(C₂H₂N₃)(H₂O)₅]⁺ + H₂O", "known_error": "Against 553 binding constants that were measured, or follow from measured constants, ωB97M-V's values with no outer waters were 9.3 powers of ten off on average (185% of their mean size), with a mean error of +9.3. The other methods' average misses were: PBE0-D3(BJ) 10.0, r²SCAN-D4 10.1, LC-ωPBE-D3(BJ) 10.4, CCSD(T) 9.1 (on 188). Between like-charged cases that differ only in the ion or the ligand, the 2741 changes were off by 121% of their measured mean size, and 93% of the 1754 of a power of ten or more had the right sign. Within one oxidation state, the 2708 changes were off by 120% of their measured mean size, and 93% of the 1736 of a power of ten or more had the right sign. The check of ωB97M-V, whose marks were 2 powers of ten, 50% and 85%, was missed. For the 270 with a ligand that we class, like this one, as binding by one donor, the mean error was +6.9, with a standard deviation of 5.1. For the 137 with this case's charges, the mean error was +7.7, with a standard deviation of 4.2. Too few have this ion or this ligand to give an error for those.", "log₁₀ K of binding": {"ωB97M-V": 15.5, "PBE0-D3(BJ)": 18.3, "r²SCAN-D4": 19.0, "LC-ωPBE-D3(BJ)": 17.3, "CCSD(T)": 16.2}, "agreement": "The 5 methods agree in sign, and span 3.5, or 23% of ωB97M-V's value. They share the structures and the model of the water, whose errors aren't in that spread.", "in_another_continuum": {"ωB97M-V in C-PCM": 17.9}}], "free_energy's_parts_kJ_per_mol": {"ωB97M-V energy in a vacuum": -893.2, "ωB97M-V SMD solvation": 787.0, "B3LYP-D4 nuclear motion, with spin and symmetry": 18.0, "total with no outer waters": -88.2, "ωB97M-V change to the model with outer waters": 19.3, "total with 12 outer waters": -68.9}, "species": [{"species": "[Ru(H₂O)₆]²⁺", "spin": "singlet", "spins_tried": ["singlet"], "coordination_number": 6, "shape": "octahedral", "bonds_to_the_centre": [{"donor": "H₂O", "B3LYP-D4_lengths_Å": [2.135, 2.136, 2.136, 2.136, 2.136, 2.136], "ωB97M-V_bond_orders": [0.29, 0.29, 0.29, 0.29, 0.29, 0.29]}], "ωB97M-V_charges_e": {"Ru": 0.95, "H₂O, on average": 0.18}, "most_positive_proton": {"on": "O", "ωB97M-V_charge_e": 0.436, "B3LYP-D4_bond_length_Å": 0.972}, "ωB97M-V_levels_eV": {"highest filled": -8.436, "lowest empty": 0.302}, "ωB97M-V_dipole_D": 0.05, "ωB97M-V_SMD_solvation_energy_kJ_per_mol": -910.0, "CCSD_T1_diagnostic": 0.0131, "B3LYP-D4_zero_point_energy_kJ_per_mol": 397.6, "B3LYP-D4_symmetric_stretch_of_the_bonds_to_the_centre_cm⁻¹": 395, "symmetry_number": 24, "searched": {"relaxations by the learned potential": 264, "constitutions ranked by DFT": 4, "forms that DFT began to relax": 5}, "its_clusters_with_outer_waters": [{"hydrogen_bonds_given_to_the_outer_waters": 12, "hydrogen_bonds_taken_from_them": 4, "ωB97M-V_charge_on_them_e": 0.64, "B3LYP-D4_bonds_to_the_centre_Å": {"H₂O": [2.15, 2.151, 2.154, 2.156, 2.156, 2.159]}, "ωB97M-V_chemical_potential_less_that_with_no_outer_waters_kJ_per_mol": -32.8}, {"hydrogen_bonds_given_to_the_outer_waters": 12, "hydrogen_bonds_taken_from_them": 5, "ωB97M-V_charge_on_them_e": 0.59, "B3LYP-D4_bonds_to_the_centre_Å": {"H₂O": [2.145, 2.152, 2.152, 2.159, 2.161, 2.165]}, "ωB97M-V_chemical_potential_less_that_with_no_outer_waters_kJ_per_mol": -34.3}, {"hydrogen_bonds_given_to_the_outer_waters": 12, "hydrogen_bonds_taken_from_them": 5, "ωB97M-V_charge_on_them_e": 0.61, "B3LYP-D4_bonds_to_the_centre_Å": {"H₂O": [2.147, 2.152, 2.154, 2.155, 2.155, 2.16]}, "ωB97M-V_chemical_potential_less_that_with_no_outer_waters_kJ_per_mol": -34.3}]}, {"species": "C₂H₂N₃⁻", "spin": "singlet", "ωB97M-V_most_negative_donor's_charge_e": -0.59, "ωB97M-V_levels_eV": {"highest filled": -8.718, "lowest empty": 1.542}, "ωB97M-V_dipole_D": 2.23, "ωB97M-V_SMD_solvation_energy_kJ_per_mol": -270.0, "CCSD_T1_diagnostic": 0.0133, "B3LYP-D4_zero_point_energy_kJ_per_mol": 122.0, "symmetry_number": 2, "searched": {"relaxations by the learned potential": 132, "constitutions ranked by DFT": 1, "forms that DFT began to relax": 1}, "its_clusters_with_outer_waters": [{"hydrogen_bonds_given_to_the_outer_waters": 0, "hydrogen_bonds_taken_from_them": 5, "ωB97M-V_charge_on_them_e": -0.41, "ωB97M-V_chemical_potential_less_that_with_no_outer_waters_kJ_per_mol": -3.3}, {"hydrogen_bonds_given_to_the_outer_waters": 0, "hydrogen_bonds_taken_from_them": 5, "ωB97M-V_charge_on_them_e": -0.39, "ωB97M-V_chemical_potential_less_that_with_no_outer_waters_kJ_per_mol": -5.6}, {"hydrogen_bonds_given_to_the_outer_waters": 0, "hydrogen_bonds_taken_from_them": 5, "ωB97M-V_charge_on_them_e": -0.4, "ωB97M-V_chemical_potential_less_that_with_no_outer_waters_kJ_per_mol": -9.1}]}, {"species": "[Ru(C₂H₂N₃)(H₂O)₅]⁺", "spin": "singlet", "spins_tried": ["singlet"], "coordination_number": 6, "shape": "octahedral", "opposite_each_other": ["H₂O and H₂O", "H₂O and H₂O", "H₂O and ring N (like atom 1) of C₂H₂N₃"], "bonds_to_the_centre": [{"donor": "ring N (like atom 1) of C₂H₂N₃", "B3LYP-D4_lengths_Å": [2.025], "ωB97M-V_bond_orders": [0.49]}, {"donor": "H₂O", "B3LYP-D4_lengths_Å": [2.139, 2.14, 2.144, 2.149, 2.198], "ωB97M-V_bond_orders": [0.29, 0.29, 0.3, 0.28, 0.22]}], "ωB97M-V_charges_e": {"Ru": 0.88, "C₂H₂N₃": -0.62, "H₂O, on average": 0.15}, "most_positive_proton": {"on": "O", "ωB97M-V_charge_e": 0.434, "B3LYP-D4_bond_length_Å": 0.972}, "ωB97M-V_levels_eV": {"highest filled": -7.845, "lowest empty": 0.486}, "ωB97M-V_dipole_D": 13.73, "ωB97M-V_SMD_solvation_energy_kJ_per_mol": -362.2, "CCSD_T1_diagnostic": 0.0147, "B3LYP-D4_zero_point_energy_kJ_per_mol": 461.6, "symmetry_number": 4, "searched": {"relaxations by the learned potential": 528, "constitutions ranked by DFT": 41, "forms that DFT began to relax": 10}, "B3LYP-D4_harmonic_wavenumbers_cm⁻¹": "47i 36 66 90 92 113 121 123 130 135 160 167 171 225 244 284 291 346 374 384 388 389 428 510 550 554 557 647 670 681 690 694 696 713 869 877 962 994 1036 1099 1186 1222 1319 1331 1440 1521 1586 1593 1594 1595 1601 3146 3238 3250 3729 3732 3734 3746 3776 3799 3802 3806 3816", "B3LYP-D4_atoms_Å": "Ru 0.000 0.000 0.000; C 4.052 0.386 0.147; N 3.991 -0.137 1.390; C 2.671 -0.356 1.550; N 1.969 0.010 0.472; N 2.861 0.493 -0.441; H 4.976 0.696 -0.343; H 2.207 -0.779 2.440; O -0.292 1.950 0.829; O 0.210 -1.972 -0.805; O -2.133 0.002 -0.532; O 0.659 0.922 -1.819; O -0.604 -0.838 1.884; H 0.137 2.650 0.309; H 0.076 2.042 1.724; H 1.117 -2.171 -1.094; H -0.346 -2.144 -1.582; H -2.526 0.890 -0.519; H -2.328 -0.343 -1.419; H 0.499 0.392 -2.616; H 1.648 0.902 -1.662; H -1.538 -1.107 1.890; H -0.109 -1.637 2.134", "its_clusters_with_outer_waters": [{"hydrogen_bonds_given_to_the_outer_waters": 10, "hydrogen_bonds_taken_from_them": 8, "ωB97M-V_charge_on_them_e": 0.23, "B3LYP-D4_bonds_to_the_centre_Å": {"ring N (like atom 1) of C₂H₂N₃": [2.035], "H₂O": [2.141, 2.157, 2.157, 2.163, 2.204]}, "ωB97M-V_chemical_potential_less_that_with_no_outer_waters_kJ_per_mol": -29.5}], "the_first_cluster's_B3LYP-D4_atoms_Å": "Ru 0.000 0.000 0.000; C 4.102 -0.597 0.061; N 4.008 -0.019 1.272; C 2.689 0.249 1.375; N 2.009 -0.138 0.296; N 2.925 -0.684 -0.565; H 5.031 -0.954 -0.384; H 2.226 0.723 2.233; O 0.006 2.038 0.655; O -0.123 -2.073 -0.603; O -2.184 0.118 -0.273; O 0.162 0.681 -2.040; O -0.261 -0.600 2.055; H 0.636 2.616 0.148; H 0.208 2.122 1.624; H 0.562 -2.296 -1.286; H -0.986 -2.222 -1.051; H -2.461 1.055 -0.443; H -2.451 -0.438 -1.040; H -0.053 -0.014 -2.711; H 1.078 0.979 -2.267; H -1.228 -0.711 2.246; H 0.140 -1.496 2.175; O -0.250 -1.325 -3.825; H -0.125 -1.146 -4.768; H 0.562 -1.790 -3.513; O 5.095 1.070 3.527; H 4.832 0.601 2.682; H 5.405 0.369 4.121; O 0.258 1.863 3.337; H 1.151 1.958 3.745; H 0.146 0.906 3.162; O 1.471 3.576 -1.009; H 2.048 2.931 -1.469; H 0.706 3.669 -1.616; O 2.767 2.249 4.468; H 3.589 1.798 4.148; H 2.768 2.120 5.428; O 2.727 1.478 -2.424; H 3.141 1.468 -3.300; H 3.063 0.687 -1.950; O -2.372 -1.831 -2.169; H -3.081 -2.424 -2.460; H -1.769 -1.709 -2.938; O 1.857 -2.335 -2.416; H 2.372 -1.718 -1.806; H 2.352 -3.166 -2.457; O -0.882 3.189 -2.571; H -0.609 2.244 -2.512; H -1.030 3.367 -3.512; O -2.487 2.800 -0.332; H -2.143 3.068 -1.211; H -1.660 2.704 0.191; O 0.793 -3.085 1.799; H 0.428 -2.963 0.894; H 0.299 -3.826 2.179; O -2.952 -0.670 2.221; H -2.883 -0.426 1.267; H -3.355 -1.551 2.233"}], "notes_on_the_results": {"doubts": ["[Ru(H₂O)₆]²⁺: In a cluster with outer waters: It has an imaginary wavenumber of 140i cm⁻¹, which was counted as real, so it may not be a minimum."]}, "run_times": ["a search by a learned potential (OrbMol-v2, with a cheap continuum), with single points by B3LYP-D4 in C-PCM water in PySCF, 4 runs (3 to 23 atoms): 18 to 390 s each on 8 vCPUs (AMD EPYC).", "relaxation of the likeliest forms by B3LYP-D4 in C-PCM water, in PySCF, 3 runs (19 to 23 atoms): 182 to 1,181 s each on 8 vCPUs (AMD EPYC).", "a search by a learned potential (OrbMol-v2, with a cheap continuum), with single points and forces by B3LYP-D4 in C-PCM water in PySCF, 3 runs (19 to 23 atoms): 185 to 700 s each on 8 vCPUs (AMD EPYC, Intel Xeon).", "relaxation of the likeliest forms by B3LYP-D4 in C-PCM water, in PySCF, 2 runs (3 to 7 atoms): 17 to 32 s each on 4 vCPUs (AMD EPYC).", "vibrations by B3LYP-D4 in C-PCM water, in PySCF, 2 runs (3 to 7 atoms): 5 to 80 s each on 4 vCPUs (AMD EPYC).", "def2-TZVPD single points in PySCF, in four functionals in SMD water, and in ωB97M-V also in C-PCM and a vacuum, 8 runs (3 to 23 atoms): 11 to 1,177 s each on 4 vCPUs (AMD EPYC, Intel Xeon).", "vibrations by B3LYP-D4 in C-PCM water, in PySCF, 2 runs (19 to 23 atoms): 309 to 598 s each on 16 vCPUs (AMD EPYC, Intel Xeon).", "a search of outer waters by a learned potential (OrbMol-v2, with a cheap continuum), 7 runs (43 to 59 atoms): 676 to 1,328 s each on 32 vCPUs (AMD EPYC).", "relaxation with outer waters by B3LYP-D4 in C-PCM water, in PySCF, 7 runs (43 to 59 atoms): 467 to 1,018 s each on 16 vCPUs (AMD EPYC, Intel Xeon).", "vibrations with outer waters by B3LYP-D4 in C-PCM water, in PySCF, 12 runs (43 to 59 atoms): 1,155 to 2,368 s each on 32 vCPUs (AMD EPYC, Intel Xeon).", "def2-TZVPD single points in PySCF, in three functionals in SMD water, 6 runs (43 to 55 atoms): 516 to 1,195 s each on 16 vCPUs (AMD EPYC, Intel Xeon).", "def2-TZVPD single points in PySCF, in three functionals in SMD water (59 atoms): 975 s on 32 vCPUs (AMD EPYC)."]}